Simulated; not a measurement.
{"formula": "Ca3MgAg3", "space_group": "C2/m", "property": "relaxed structure and formation energy", "method": {"name": "r²SCAN", "program": "dft", "known_error": "On alloys and other crystals with few anions or none in our tests, it missed measured formation enthalpies by 0.05 eV per atom and volumes by 1.5% on average. Its competing phases and elements may have used any of our builds. Put on one zero, their energies agreed within 0.13 meV per atom in nine of ten, but about one magnetic run in fifty ended in another state."}, "notes": ["A learned potential took the relaxation's first steps, and DFT finished it. No distortion of lower symmetry was looked for, except any that an order of spins or orbitals brings, so the crystal may be unstable against one.", "The hull is built from a list of measured and predicted phases of these elements, in the same method. Most of those were relaxed by a learned potential and then loosely by DFT, which in a few left the potential's cell as it was.", "In our tests the cohesive energies of 22 transition metals missed by 0.4 eV per atom on average, and a compound carries its elements' errors in proportion.", "The states at the Fermi level are averaged over about 0.1 eV.", "A label such as Ca1 counts that element's sites, in the structure's order.", "The formation energy is relative to fcc Ca, hcp Mg and fcc Ag.", "Our list of phases has no other structure of this formula, so none was compared."], "structure": {"cell": {"a": 11.844, "b": 4.406, "c": 15.095, "beta": 110.25}, "sites": [["Ca", "4i", 0.0124, 0, 0.3755], ["Ca", "4i", 0.1079, 0, 0.9233], ["Ca", "4i", 0.2381, 0, 0.2265], ["Mg", "4i", 0.2655, 0, 0.589], ["Ag", "4i", 0.3776, 0, 0.4526], ["Ag", "4i", 0.3917, 0, 0.9238], ["Ag", "4i", 0.4662, 0, 0.7663]], "relaxed_in": "r²SCAN", "before_relaxation": {"source": "a calculated one from the Alexandria database", "space_group": "C2/m", "cell": {"a": 11.985, "b": 4.341, "c": 15.312, "beta": 109.81}, "sites": [["Ca", "4i", 0.0093, 0, 0.3751], ["Ca", "4i", 0.1078, 0, 0.9229], ["Ca", "4i", 0.2376, 0, 0.2258], ["Mg", "4i", 0.2696, 0, 0.5928], ["Ag", "4i", 0.377, 0, 0.453], ["Ag", "4i", 0.3904, 0, 0.9244], ["Ag", "4i", 0.4684, 0, 0.7666]]}}, "values": {"formation_energy_eV_per_atom": -0.262, "energy_above_hull_meV_per_atom": 28, "cohesive_energy_eV_per_atom": 2.63, "band_gap_eV": 0.0, "states_at_fermi_level_per_eV_per_atom": 0.52, "unenhanced_sommerfeld_coefficient_mJ_per_K2_per_mol_of_atoms": 1.23, "density_g_per_cm3": 4.21, "volume_Å3_per_atom": 26.39, "magnetic_order": "none", "dimensions_of_bonding": 3, "is_polar": false, "nearest_neighbours_Å": {"Mg–Ag": 2.72, "Ag–Ag": 2.75, "Ca–Ag": 3.14}, "neighbours": {"Ca1": "6 Ag (2 at 3.14, 2 at 3.17 and 2 at 3.31 Å), 4 Mg (2 at 3.33, 1 at 3.51 and 1 at 3.56 Å) and 3 Ca (1 at 3.87 and 2 at 3.93 Å)", "Ca2": "7 Ag at 3.19 to 3.38 Å and 6 Ca (1 at 3.94, 1 at 4.00 and 4 at 4.02 Å)", "Ca3": "6 Ag at 3.15 to 3.47 Å, 2 Mg at 3.56 Å and 6 Ca at 3.93 to 4.05 Å", "Mg": "4 Ag (2 at 2.72, 1 at 2.81 and 1 at 2.90 Å), 6 Ca (2 at 3.33, 1 at 3.51 and 3 at 3.56 Å) and 2 Mg at 3.39 Å", "Ag1": "3 Mg (2 at 2.72 and 1 at 2.81 Å), 1 Ag at 2.75 Å and 5 Ca (2 at 3.17, 1 at 3.24 and 2 at 3.31 Å)", "Ag2": "2 Ag at 2.79 and 2.81 Å (103° apart) and 7 Ca at 3.15 to 3.38 Å", "Ag3": "1 Ag at 2.81 Å, 1 Mg at 2.90 Å and 7 Ca at 3.14 to 3.47 Å"}, "lowest_mixture_of_other_formulas": [{"formula": "CaAg", "space_group": "Pnma", "share_of_atoms": 0.571, "formation_energy_eV_per_atom": -0.308, "structure_is_by_analogy": true}, {"formula": "CaMgAg", "space_group": "Pnma", "share_of_atoms": 0.429, "formation_energy_eV_per_atom": -0.267, "structure_is_from": "OQMD"}], "energy_above_that_mixture_meV_per_atom": 28}, "notes_on_the_results": {"notes": ["The CaAg in the mixture lies 2 meV per atom below a measured form, which is in space group Cmcm (COD 1509163).", "The relaxed crystal is itself among the listed phases, one from Alexandria.", "No lower state came from starting with parallel or opposed spins."]}, "run_times": {"relaxation_and_ground_state": ["The learned potential PET-MAD, first guess at the structure, which DFT may not use (14 atoms): 15 s on 4 vCPUs (AMD EPYC).", "r²SCAN single point, 2 runs (14 atoms): 19 s (108 k-points, light settings) and 38 s (36 k-points, spin-polarised) on 4 vCPUs.", "r²SCAN single point, 11 runs: from 7 s (14 atoms, 120 k-points, light settings) to 3.0 min (28 atoms, 60 k-points, spin-polarised, light settings) on 16 vCPUs, summing to 5.8 min.", "r²SCAN relaxation, 2 runs (14 atoms): 19 s (120 k-points, 4 steps) and 23 s (288 k-points, 5 steps) on 16 vCPUs (AMD EPYC).", "r²SCAN single point with band energies (14 atoms, 144 k-points, bands at 215 k-points): 30 s on 16 vCPUs (AMD EPYC).", "Together these used 2.0 vCPU-hours."]}}